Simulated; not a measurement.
{"series": "3 layers of MoSe₂, stacked as AbA BcB AbA", "what_changes": "the density of added electrons", "about": "These values are gathered from the members' own records, and the series may have further members that aren't given here. A pair of members is compared in the methods that have both. The methods disagree on it if two put it in opposite orders, each by more than any stated margin, and it's otherwise too close to tell if one is within that margin. Signs are counted likewise. A percentage is null where the mean size is within the margin. Agreement between methods doesn't show that they're right.", "quantities": [{"quantity": "the potential's step in the stack, in mV", "methods_and_checks": ["Plane-wave PAW DFT in VASP, for free-standing layers with static nuclei, each in its method's own structure. Each layer's type of structure is assumed, and it may never have been made in that form. A stacking's letters are its planes' sites from the bottom, with capitals for the anions and a space between layers. A step is the electrostatic potential in the vacuum above less that below. With carriers, r²SCAN+rVV10's steps are 38% off those measured in bilayers over one gate, and mostly too high. The atoms are held."], "members": [{"member": "−3×10¹³ electrons/cm²", "r²SCAN+rVV10": 0.0, "rev-vdW-DF2": 0.0, "rev-vdW-DF2 with spin–orbit coupling": 0.0, "LDA": 0.0}, {"member": "−1×10¹³ electrons/cm²", "r²SCAN+rVV10": 0.0, "rev-vdW-DF2": 0.0, "rev-vdW-DF2 with spin–orbit coupling": 0.0, "LDA": 0.0}, {"member": "−0.3×10¹³ electrons/cm²", "r²SCAN+rVV10": 0.0, "rev-vdW-DF2": 0.0, "rev-vdW-DF2 with spin–orbit coupling": 0.0, "LDA": 0.0}, {"member": "0×10¹³ electrons/cm²", "r²SCAN+rVV10": 0.0, "rev-vdW-DF2": 0.0, "rev-vdW-DF2 with spin–orbit coupling": 0.0, "LDA": 0.0}, {"member": "+0.3×10¹³ electrons/cm²", "r²SCAN+rVV10": 0.0, "rev-vdW-DF2": 0.0, "rev-vdW-DF2 with spin–orbit coupling": 0.0, "LDA": 0.0}, {"member": "+1×10¹³ electrons/cm²", "r²SCAN+rVV10": 0.0, "rev-vdW-DF2": 0.0, "rev-vdW-DF2 with spin–orbit coupling": 0.0, "LDA": 0.0}, {"member": "+3×10¹³ electrons/cm²", "r²SCAN+rVV10": 0.0, "rev-vdW-DF2": 0.0, "rev-vdW-DF2 with spin–orbit coupling": 0.0, "LDA": 0.0}], "agreement": {"margin": 0.5, "all methods": {"on_each_member's_sign": {"agree": 0, "disagree": 0, "too_close_to_tell": 7}, "on_each_pair's_order": {"agree": 0, "disagree": 0, "too_close_to_tell": 21}}, "rev-vdW-DF2 against r²SCAN+rVV10": {"on_each_member's_sign": {"agree": 0, "disagree": 0, "too_close_to_tell": 7}, "on_each_pair's_order": {"agree": 0, "disagree": 0, "too_close_to_tell": 21}, "mean_difference": 0.0, "mean_absolute_difference_as_percent_of_the_mean_size": null, "mean_absolute_difference_in_changes_between_members_as_percent_of_their_mean_size": null}, "rev-vdW-DF2 with spin–orbit coupling against r²SCAN+rVV10": {"on_each_member's_sign": {"agree": 0, "disagree": 0, "too_close_to_tell": 7}, "on_each_pair's_order": {"agree": 0, "disagree": 0, "too_close_to_tell": 21}, "mean_difference": 0.0, "mean_absolute_difference_as_percent_of_the_mean_size": null, "mean_absolute_difference_in_changes_between_members_as_percent_of_their_mean_size": null}, "LDA against r²SCAN+rVV10": {"on_each_member's_sign": {"agree": 0, "disagree": 0, "too_close_to_tell": 7}, "on_each_pair's_order": {"agree": 0, "disagree": 0, "too_close_to_tell": 21}, "mean_difference": 0.0, "mean_absolute_difference_as_percent_of_the_mean_size": null, "mean_absolute_difference_in_changes_between_members_as_percent_of_their_mean_size": null}}}]}